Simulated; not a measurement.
{"formula": "VCo3", "space_group": "P6_3/mmc", "property": "relaxed structure and ground state", "method": {"name": "AM05", "program": "VASP 6.6.1", "in_general": "The crystal is relaxed with density functional theory in VASP, a plane-wave PAW code, using AM05, a GGA functional, with spin. DFT starts from a learned potential's guess (PET-MAD or PET-OMat) where that lies near the starting structure, and from the starting structure too where the guess goes far. A few collinear magnetic orders are tried wherever a moment survives, and the relaxation keeps the starting symmetry unless such an order lowers it. All this is at 0 K, for perfectly ordered crystals, without zero-point energy, spin–orbit coupling, a Hubbard U or long-range dispersion forces. VASP gives the energies, forces and stresses, and our own optimiser moves the atoms and the cell, with the stress corrected for the finite cutoff."}, "values": {"volume_Å3_per_atom": 10.4, "density_g_per_cm3": 9.09, "formation_energy_eV_per_atom": -0.222, "band_gap_eV": 0.0, "magnetic_order": "none"}, "structure": {"cell": {"a": 4.909, "c": 11.964}, "sites": [["V", "2b", 0, 0, 0.25], ["V", "4f", "1/3", "2/3", 0.089], ["Co", "6h", 0.5046, 0.0092, 0.25], ["Co", "12k", 0.1661, 0.3322, 0.5826]], "relaxed_in": "AM05", "starting_structure": "a calculated one from the Materials Project", "before_relaxation": {"space_group": "P6_3/mmc", "cell": {"a": 4.924, "c": 12.012}, "sites": [["V", "2b", 0, 0, 0.25], ["V", "4f", "1/3", "2/3", 0.089], ["Co", "6h", 0.5047, 0.0094, 0.25], ["Co", "12k", 0.1662, 0.3324, 0.5825]]}}, "notes_on_the_results": {"notes": ["Relaxed VCo₃: space group P6_3/mmc, 24 atoms in the primitive cell, 10.40 Å³ per atom, 9.09 g/cm³", "Neighbours: V1 has 12 Co at 2.45 Å [anticuboctahedron]. V2 has 12 Co (3 at 2.41, 6 at 2.46 and 3 at 2.50 Å) [cuboctahedron]. Co1 has 8 Co (2 at 2.39, 4 at 2.44 and 2 at 2.52 Å) and 4 V (2 at 2.41 and 2 at 2.45 Å) [anticuboctahedron]. Co2 has 8 Co at 2.43 to 2.46 Å and 4 V (1 at 2.45, 2 at 2.46 and 1 at 2.50 Å) [cuboctahedron]. The shortest V–V distance is 3.43 Å.", "Formation energy: −0.222 eV per atom, from bcc V (space group Im-3m) and ferromagnetic hcp Co (space group P6_3/mmc).", "Magnetism: no moments. No lower state came from starting with parallel or opposed spins.", "Band gap (AM05): none, so it is a metal. The density of states at the Fermi level, averaged over about 0.1 eV, is 0.70 per eV per atom."]}, "run_times": {"this_calculation": ["VASP, AM05 single point, 11 runs: from 3.5 min (24 atoms, 32 k-points, spin-polarised, light settings) to 1.9 h (48 atoms, 72 k-points, spin-polarised, light settings) on 32 vCPUs, summing to 3.8 h.", "The learned potential PET-OMat, finite-difference Hessian to precondition DFT's relaxation, 2 runs (24 atoms): 8 to 10 s each on 4 vCPUs (Intel Xeon).", "VASP, AM05 relaxation, 2 runs (24 atoms): 17 min (108 k-points, 4 steps) and 50 min (256 k-points, 14 steps) on 32 vCPUs.", "VASP, AM05 single point with band energies (24 atoms, 256 k-points, bands at 72 k-points): 49 min on 32 vCPUs (AMD EPYC).", "Together these used 183 vCPU-hours."]}}